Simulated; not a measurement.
{"material": "P-62m TaN(10-10) on Pmmn Ag₃Sn(100)", "family": "joints between two conductors", "design": {"substrate": "Ag3Sn", "film": "TaN", "fit": 1}, "method": "One abrupt interface between two stoichiometric slabs in vacuum, at 0 K, with the film strained to the substrate. Indices are on the axes of each space group's standard setting. Each crystal was relaxed beforehand in r²SCAN+rVV10 in VASP. The learned potential PET-MAD ranked its faces and endings, and with D3 chose the arrangement, and but for magnetic metals and some other magnets set the film's thinning and inner displacements and each slab's far face, which DFT holds as they are. r²SCAN+rVV10 in our DFT code (PAW, 480 eV, dipole correction) relaxed up to 6 Å on each side of the interface, and the same atoms of each slab alone, for up to three pairs of endings. The values are those of the pair with the highest work of separation less the cost of its two cuts, which is the potential's less what the bare slabs gain in DFT.", "check_against_measurements": {"summary": "The works were compared with published values for 30 pairs. The 6 pairs of solid elements, whose values rest on estimated surface energies, were 0.27 J/m² off (root mean square), but the 24 of a metal on a carbide, nitride or boride, mostly measured as liquid drops and then raised by 28% (the median by which the solid metals' calculated surface energies exceed their liquids' measured surface tensions), were 1.3 J/m² too high on average, and their differences hardly beat predicting none (1.15 against 1.26 J/m²). The work functions of 41 faces, nearly all of elements, were 0.31 eV off, and 0.11 eV too low on average. Works between other compounds, and the distance, are unchecked. About a fifth of the library was added after this comparison: most of its magnets, ordered alloys and semimetals, every crystal of over 24 atoms, and those with Pr, Nd or a noble gas.", "properties": {"work of separation": {"bar": "missed, with an error in a change of 1.18 J/m², against a bar of 0.45 and 1.44 for predicting no change", "least_change_taken_as_resolved": "1.45 J/m²"}, "contact potential": {"bar": "missed, with an error in a change of 0.41 eV, against a bar of 0.30 and 0.82 for predicting no change", "least_change_taken_as_resolved": "0.45 eV"}}}, "warnings": ["Nothing tests how far the two crystals would react in time, or whether this interface could be grown. Other faces, endings or oxygen contents can give very different values."], "substrate": {"formula": "Ag3Sn", "space_group": "Pmmn", "lattice_lengths_A": [4.764, 6.022, 5.165], "face": "(100)", "cells_in_the_ending": 1, "outer_planes_before_relaxing": "Ag₃Sn, Ag₃Sn at 2.4 Å", "on_the_relaxed_bare_face": "each element's outermost atom lies at a depth of 0.0 Å for Sn and 0.1 Å for Ag", "bare_work_function_eV": 4.62}, "film": {"formula": "TaN", "space_group": "P-62m", "lattice_lengths_A": [5.193, 5.193, 2.905], "face": "(10-10)", "cells_in_the_ending": 1, "outer_planes_before_relaxing": "TaN, TaN at 1.6 Å, TaN at 2.9 Å", "on_the_relaxed_bare_face": "each element's outermost atom lies at a depth of 0.0 Å for Ta and 0.1 Å for N", "note": "The lattice lengths are the unstrained crystal's, and the bare levels the strained film's.", "bare_work_function_eV": 3.72}, "fit": "2 cells of TaN(10-10) on 1 of Ag₃Sn(100), with [1-210] along [001], in 31.1 Å² and 56 atoms; the film is strained by +3.6% and −0.5% in the plane and −0.7% along its normal", "values": {"work_of_separation_J_per_m2": 2.7, "shortest_distance_across_A": 2.38, "contact_potential_eV": -0.9}, "standard_errors": {}, "definitions": {"work_of_separation_J_per_m2": "The energy to part the interface into two relaxed slabs, with the film still strained.", "shortest_distance_across_A": "The shortest distance between an atom of the substrate and one of the film.", "contact_potential_eV": "The film's work function less the substrate's, on the bare faces that join."}, "search": ["the learned potential PET-MAD, with D3's dispersion, relaxed 48 placings of 3 pairs of endings, and has a work of separation of 2.77 J/m² for this one", "Ag₃Sn ends, before relaxing and in one cell of its face, in Ag₃Sn, Ag₃Sn at 2.4 Å", "TaN ends, before relaxing and in one cell of its face, in TaN, TaN at 1.6 Å, TaN at 2.9 Å"], "other_endings": ["in the same DFT with TaN ending in TaN, TaN at 1.4 Å, TaN at 3.0 Å, which ranks 0.33 J/m² behind: contact potential −0.22 eV and work of separation 2.29 J/m², with a bare work function of 4.40 eV for TaN and Ta–Ag nearest across (its joined cell's furthest atom, of N, moved 0.12 Å)", "in the same DFT with TaN ending in TaN, TaN at 1.8 Å, which ranks 0.76 J/m² behind: contact potential −0.11 eV and work of separation 1.80 J/m², with a bare work function of 4.51 eV for TaN and N–Ag nearest across (its joined cell's furthest atom, of Sn, moved 0.31 Å)"], "bonding": "shortest distance across 2.38 Å (N–Ag, the film's atom first); contacts within 1.17 times their covalent radii and 0.7 Å of both atoms' shortest: N–Ag 6.4 per nm² at 2.38 Å, Ta–Ag 6.4 per nm² at 2.88 Å, Ta–Sn 6.4 per nm² at 2.89–2.90 Å", "structure": {"cell_A": [[5.165, 0.0, 0.0], [0.0, 6.022, 0.0], [0.0, 0.0, 38.4]], "symbols": "Ag Ag Ag Sn Ag Ag Ag Sn Ag Ag Ag Sn Ag Ag Ag Sn Ag Ag Ag Sn Ta N N Ta Ta N Ta N N Ta Ta N Ta N N Ta Ta N Ta N N Ta Ta N Ta N N Ta Ta N Ta N N Ta Ta N", "substrate_atoms": 20, "positions_from_the_learned_potential_A": [[0.9, 3.01, 7.54], [3.45, 4.54, 7.56], [3.45, 1.49, 7.55], [0.9, 0.0, 7.3], [4.31, 0.0, 9.9], [1.71, 4.56, 9.9], [1.71, 1.46, 9.9], [4.27, 3.01, 9.91], [0.89, 3.01, 12.3], [3.42, 4.52, 12.3], [3.42, 1.51, 12.3], [0.87, 0.0, 12.3], [4.23, 6.02, 14.68], [1.73, 4.52, 14.68], [1.73, 1.5, 14.69], [4.24, 3.01, 14.67], [0.79, 3.01, 16.98], [3.42, 4.49, 17.12], [3.42, 1.54, 17.12], [0.75, 0.0, 16.94], [1.37, 3.02, 31.03], [2.78, 1.51, 31.1], [0.17, 1.51, 30.17], [3.77, 3.01, 29.81], [1.13, 1.5, 28.3], [3.17, 1.51, 28.34], [3.72, 3.01, 26.83], [0.12, 1.5, 26.56], [2.7, 1.5, 25.61], [1.13, 3.02, 25.34], [3.73, 1.51, 23.86], [0.58, 1.51, 23.84], [1.15, 3.02, 22.36], [2.72, 1.51, 22.13], [0.16, 1.51, 21.09], [3.7, 3.02, 20.86], [1.22, 1.51, 19.36], [3.14, 1.51, 19.48], [1.37, 0.01, 31.03], [2.78, 4.52, 31.1], [0.17, 4.52, 30.17], [3.77, 0.0, 29.81], [1.13, 4.51, 28.3], [3.17, 4.52, 28.34], [3.72, 0.0, 26.83], [0.12, 4.51, 26.56], [2.7, 4.52, 25.61], [1.13, 0.01, 25.34], [3.73, 4.52, 23.86], [0.58, 4.52, 23.84], [1.15, 0.01, 22.36], [2.72, 4.52, 22.13], [0.16, 4.52, 21.09], [3.7, 0.01, 20.86], [1.22, 4.52, 19.36], [3.14, 4.52, 19.48]], "relaxed_positions_A": [[0.9, 3.01, 7.54], [3.45, 4.54, 7.56], [3.45, 1.49, 7.55], [0.9, 0.0, 7.3], [4.31, 0.0, 9.9], [1.71, 4.56, 9.9], [1.71, 1.46, 9.9], [4.27, 3.01, 9.91], [0.89, 3.01, 12.3], [3.42, 4.52, 12.3], [3.42, 1.51, 12.3], [0.87, 0.0, 12.3], [4.23, 6.02, 14.71], [1.7, 4.54, 14.69], [1.7, 1.49, 14.69], [4.19, 3.01, 14.7], [0.8, 3.01, 17.0], [3.39, 4.49, 17.13], [3.39, 1.54, 17.13], [0.74, 0.0, 17.0], [1.37, 3.02, 31.04], [2.78, 1.5, 31.11], [0.17, 1.5, 30.17], [3.77, 3.01, 29.82], [1.13, 1.5, 28.31], [3.17, 1.5, 28.34], [3.72, 3.01, 26.84], [0.12, 1.5, 26.57], [2.7, 1.5, 25.61], [1.13, 3.02, 25.34], [3.73, 1.51, 23.87], [0.59, 1.51, 23.86], [1.15, 3.02, 22.37], [2.71, 1.51, 22.14], [0.15, 1.51, 21.13], [3.71, 3.02, 20.87], [1.25, 1.52, 19.41], [3.18, 1.51, 19.5], [1.37, 0.0, 31.04], [2.78, 4.52, 31.11], [0.17, 4.52, 30.17], [3.77, 0.0, 29.82], [1.13, 4.51, 28.31], [3.17, 4.51, 28.34], [3.72, -0.0, 26.84], [0.12, 4.51, 26.57], [2.7, 4.51, 25.61], [1.13, 0.01, 25.34], [3.73, 4.52, 23.87], [0.59, 4.52, 23.86], [1.15, 0.0, 22.37], [2.71, 4.52, 22.14], [0.15, 4.52, 21.13], [3.71, 0.0, 20.87], [1.25, 4.51, 19.41], [3.18, 4.52, 19.5]], "largest_force_eV_per_A": 0.054}, "run_times": ["structure search with the learned potential PET-MAD and D3 (56 atoms): 119 s on 16 vCPUs (Intel Xeon).", "r²SCAN+rVV10 relaxation of a slab in our DFT code, 7 runs (20 to 56 atoms): 62 to 310 s each on 16 vCPUs (Intel Xeon).", "r²SCAN+rVV10 single point of a slab in our DFT code, 7 runs (20 to 56 atoms): 27 to 206 s each on 16 vCPUs (Intel Xeon)."]}